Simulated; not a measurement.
{"material": "A stack of MoSe₂, MoSe₂ and WSe₂, from the bottom, stacked as AbA CaC BcB", "series": ["A stack of MoSe₂, MoSe₂ and WSe₂, from the bottom: the stacking changes"], "method": "Plane-wave PAW DFT in VASP, with static nuclei and a dipole correction, for a free-standing stack. It's relaxed in r²SCAN+rVV10 at 380 eV and 12×12 k-points, and again in each of rev-vdW-DF2, optB86b-vdW and LDA, on that method's own lattice. The layers are strained to one lattice, at which their tensions cancel, so there is no moiré. HSE06-D3(BJ) gives single points on the r²SCAN+rVV10 structures, at 350 eV and 9×9 k-points. Levels are generalised Kohn–Sham ones, on the mesh and the lines of symmetry, or for HSE06 on its mesh and at the main method's edges and valleys. Spin–orbit coupling is left out unless it's named, and starts with spin were tried in r²SCAN+rVV10. Each layer's type of structure is assumed, and it may never have been made in that form. The stacking is chosen, and keeps its threefold symmetry. It needn't be the lowest. The FFT grids are set by hand, so that compared runs share them, and VASP warns wherever one is under its accurate size.", "definitions": "A stacking's letters are its planes' sites from the bottom, with capitals for the anions and a space between layers. Two layers are parallel if the sites run the same way from the first plane of each to its second. The binding energy is against the layers alone on the same lattice, per area of one interface, and a spacing is between the facing planes of atoms. The potential's step is the electrostatic potential in the vacuum above less that below, and so is positive where the dipole points up. An electron's vacuum level is that much higher below than above. The polarisation is the dipole per area, which is ε₀ times the step. The moved electrons are those that cross the middle of a gap as the layers are put together.", "known_errors": ["Against measurements, r²SCAN+rVV10's mean absolute error, as a share of their mean, is 16% for the steps of BN's and four dichalcogenides' parallel stacks of 2 to 6 layers (chiefly Wang et al., arXiv:2108.07659, and Cao et al., arXiv:2407.20303; 14 values, mostly too low; 18% in changes between like cases, with 13 of 16 the right way; mark met); 0.3% for hexagonal layers' lattice constants, against their bulk crystals' (11 values, mostly too high; 2.2% in changes between like cases, with 53 of 53 the right way; mark met); 1.6% for the distances between layers' middles, against their bulk crystals' (13 values, mostly too high; 3.4% in changes between like cases, with 67 of 67 the right way; mark met). The marks are our own, and were set beforehand.", "r²SCAN+rVV10's steps are 10% off measured ones in bilayers and 20% in thicker stacks, for BN and dichalcogenides. It puts MoS₂'s above those of WS₂, MoSe₂ and WSe₂, where the one study of all four puts it lowest.", "The LDA has no long-range dispersion. Its binding energies in an early sample of bilayers differ from r²SCAN+rVV10's by 34% (144 cases, mostly below, and 50% at worst).", "Band edges and gaps weren't checked against measurements. These methods' gaps, HSE06's included, are usually under a free layer's quasiparticle gap."], "layers": [{"layer": "MoSe₂", "structure": "trigonal prismatic (H)", "r²SCAN+rVV10": {"own_lattice_constant_A": 3.302, "strain_percent": 0.01, "size_of_its_own_step_V": 0.0}}, {"layer": "WSe₂", "structure": "trigonal prismatic (H)", "r²SCAN+rVV10": {"own_lattice_constant_A": 3.303, "strain_percent": -0.02, "size_of_its_own_step_V": 0.0}}], "each_layer_against_the_one_below": ["parallel", "parallel"], "lattice_constant_A": {"r²SCAN+rVV10": 3.303, "rev-vdW-DF2": 3.296, "optB86b-vdW": 3.293, "LDA": 3.247}, "binding_energy_meV_per_A2": {"r²SCAN+rVV10": 21.62, "LDA": 12.93}, "spacings_from_the_bottom_A": {"r²SCAN+rVV10": [3.249, 3.259], "rev-vdW-DF2": [3.155, 3.167], "optB86b-vdW": [3.167, 3.18], "LDA": [3.039, 3.056]}, "potential's_step_mV": {"r²SCAN+rVV10": 133.2, "rev-vdW-DF2": 149.5, "optB86b-vdW": 144.2, "LDA": 182.7, "HSE06-D3(BJ)": 121.5}, "methods_agree_on_its_sign": "yes", "polarisation_pC_per_m": {"r²SCAN+rVV10": 1.179, "rev-vdW-DF2": 1.324, "optB86b-vdW": 1.277, "LDA": 1.618, "HSE06-D3(BJ)": 1.076}, "electrons_moved_up_across_each_gap_1e12_per_cm2": {"r²SCAN+rVV10": [-1.57, -2.45]}, "gap_eV": {"r²SCAN+rVV10": 1.242, "rev-vdW-DF2": 1.057, "rev-vdW-DF2 with spin–orbit coupling": 0.969, "optB86b-vdW": 1.081, "LDA": 0.982, "HSE06": 1.63}, "valence_and_conduction_edges_against_the_vacuum_above_eV": {"r²SCAN+rVV10": [-5.17, -3.928], "rev-vdW-DF2": [-5.155, -4.098], "rev-vdW-DF2 with spin–orbit coupling": [-5.09, -4.121], "optB86b-vdW": [-5.123, -4.042], "LDA": [-5.091, -4.109], "HSE06": [-5.371, -3.741]}, "their_places": {"r²SCAN+rVV10": ["Γ, with 21%, 55% and 24% on the layers from the bottom", "0.56 of the way from Γ to K, with 31%, 58% and 11% on the layers from the bottom"], "rev-vdW-DF2 with spin–orbit coupling": ["K, with 0%, 0% and 100% on the layers from the bottom", "0.56 of the way from Γ to K, with 25%, 54% and 22% on the layers from the bottom"], "HSE06": ["Γ, with 18%, 54% and 27% on the layers from the bottom", "K, with 0%, 100% and 0% on the layers from the bottom"]}, "r²SCAN+rVV10_structure": {"cell_A": [[2.8601, -1.6513, 0.0], [2.8601, 1.6513, 0.0], [0.0, 0.0, 31.0]], "fractional_positions": {"Se": "0.0000 0.0000 0.2341; 0.0000 0.0000 0.3413; 0.6667 0.6667 0.4461; 0.6667 0.6667 0.5533; 0.3333 0.3333 0.6584; 0.3333 0.3333 0.7660", "Mo": "0.3333 0.3333 0.2877; 0.0000 0.0000 0.4997", "W": "0.6667 0.6667 0.7122"}}, "run_times": ["r²SCAN+rVV10 relaxation in VASP, 8 runs (3 atoms): 31 to 112 s each on 8 vCPUs (AMD EPYC).", "r²SCAN+rVV10 relaxation in VASP, 5 runs (3 to 9 atoms): 89 to 336 s each on 16 vCPUs (AMD EPYC, Intel Xeon).", "r²SCAN+rVV10 single point and bands in VASP (9 atoms): 242 s on 16 vCPUs (Intel Xeon).", "rev-vdW-DF2 relaxation in VASP, 11 runs (3 to 9 atoms): 29 to 417 s each on 8 vCPUs (AMD EPYC).", "rev-vdW-DF2 single point and bands in VASP (9 atoms): 158 s on 16 vCPUs (AMD EPYC).", "rev-vdW-DF2 single point and bands with spin–orbit coupling in VASP (9 atoms): 721 s on 32 vCPUs (AMD EPYC).", "optB86b-vdW relaxation in VASP, 11 runs (3 to 9 atoms): 61 to 243 s each on 8 vCPUs (AMD EPYC, Intel Xeon).", "optB86b-vdW single point and bands in VASP (9 atoms): 165 s on 16 vCPUs (AMD EPYC).", "LDA relaxation in VASP, 11 runs (3 to 9 atoms): 29 to 171 s each on 8 vCPUs (AMD EPYC, Intel Xeon).", "LDA single point and bands in VASP (9 atoms): 135 s on 16 vCPUs (AMD EPYC).", "r²SCAN+rVV10 single points with spin in VASP (9 atoms): 562 s on 16 vCPUs (Intel Xeon).", "r²SCAN+rVV10 single points of the layers, together and alone, in VASP (9 atoms): 240 s on 16 vCPUs (Intel Xeon).", "HSE06-D3(BJ) single point in VASP (9 atoms): 3,465 s on 32 vCPUs (AMD EPYC)."]}